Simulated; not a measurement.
{"material": "MoIr on ZnTe(001)", "family": "metallic compounds on III–V and II–VI semiconductors", "design": {"semiconductor": "ZnTe", "face": "(001)", "contact": "MoIr"}, "name": "MoIr on ZnTe(001)", "semiconductor": "ZnTe", "semiconductor_face": "(001)", "contact": "MoIr", "contact_structure": "relaxed from COD 1523679", "contact_space_group": "Pmma", "spin": "none, so any magnetic order is left out", "terminating_element": null, "segregated_element": null, "method": "Periodic cells of alternating semiconductor and contact, each with two interfaces and its own orientation of the contact, which takes the strain. The learned potential PET-MAD chose each cell's endings and arrangement. Our DFT code then relaxed all but the semiconductor's middle in r²SCAN (PAW, 480 eV). A barrier joins r²SCAN's Fermi level to the bulk's HSE06 band edges through the electrostatic potential in that middle, with spin–orbit coupling in the valence edge. It and the interface energy are means of the cell's two interfaces. The interface energy is against the bulk semiconductor and the strained contact, whose strain energy is the learned potential's, at the chemical potentials given, which are in the middle of any range that is left free, and against the pure element for any added atoms. That with no reservoir has each cell at the potentials that favour it least, of those that the two crystals allow. A relaxation has settled once its forces are under 0.12 eV/Å and the next step promises under 0.03 eV, or once they are under 0.35 eV/Å and two steps have gained under 0.03 eV.", "check_against_measurements": {"summary": "This method failed its comparison with measurements on such contacts. Against 47 published barriers of cleanly laid contacts on III–V crystals, nearly all pure metals and two on an antimony-covered face, it was 0.30 eV off (root mean square), and 0.19 eV too low on average. The difference between two contacts on one crystal was 0.22 eV off, which is worse than the 0.17 eV of predicting none, though the difference between two semiconductors under one metal did beat that. These compounds, the ordered alloys and interface energies are unchecked. So these values are this method's, and aren't known to be a real contact's.", "properties": {}}, "notes": ["with one cell, the barrier is that of the arrangement found, and another search could give a different one", "every interface is clean and at 0 K; the search lets the outer 3 to 4 Å of each crystal mix, which for a reactive metal can take up most or all of the contact, as that may be only 11 Å thick", "the search is short and can miss the lowest arrangement, and the barriers have no image lowering or band bending", "the k-mesh is shifted to leave out the zone's centre, so states at a band's very edge aren't sampled; a negative barrier means that the Fermi level lies in the band, and its size is rough", "VASP supplied the band edges' small steps from the k-mesh to the true extrema, and the spin–orbit shift", "the comparison with measurements above has no II–VI crystal; in a separate one, electron barriers on ZnS, ZnTe and CdTe were nearly 0.4 eV too low"], "caution": "Some of these results are doubtful; see the notes after them.", "electron_barrier_eV": 1.23, "hole_barrier_eV": 0.72, "hse06_band_gap_eV": 1.96, "interface_energy_J_per_m2": 1.51, "interface_energy_with_no_reservoir_J_per_m2": 1.85, "values_are": "means over the cells", "cells_without_a_result": 0, "barrier_standard_error_eV": 0.53, "barrier_standard_error_is": "from the difference between a cell's two interfaces", "chemical_potentials_against_the_elements_eV": {"Zn": -0.57, "Te": -0.57, "Mo": -0.34, "Ir": -0.34}, "cells": [{"contact_face": "(001)", "contact_strains_percent": [4.5, -2.5], "area_angstrom2": 74.8, "formula": "Ir37Mo36Te36Zn31", "electron_barrier_eV": 1.23, "hole_barrier_eV": 0.72, "interface_energy_J_per_m2": 1.51, "rough_electron_barriers_at_the_semiconductors_upper_and_lower_faces_from_the_field_in_its_middle_eV": [1.77, 0.7], "depth_of_the_deepest_atom_whose_bonding_differs_from_the_bulks_angstrom": 4.5, "k_mesh": [4, 4, 1], "largest_force_eV_per_angstrom": 0.206, "relaxation_settled": true, "thickest_mixed_layer_angstrom": 0.0, "contact_atoms": 73, "contact_atoms_over_3.6_angstrom_from_the_semiconductors": 48, "structure_from_the_learned_potential": {"lattice_angstrom": [[8.647, 0.0, 0.0], [0.0, 8.647, 0.0], [-2.118, -1.497, 39.924]], "species": ["Ir", "Ir", "Ir", "Ir", "Ir", "Ir", "Mo", "Mo", "Mo", "Mo", "Mo", "Mo", "Mo", "Mo", "Mo", "Mo", "Mo", "Mo", "Ir", "Ir", "Ir", "Ir", "Ir", "Ir", "Te", "Te", "Te", "Te", "Ir", "Zn", "Zn", "Te", "Te", "Te", "Te", "Zn", "Zn", "Zn", "Zn", "Zn", "Te", "Te", "Te", "Te", "Zn", "Zn", "Zn", "Zn", "Te", "Te", "Te", "Te", "Zn", "Zn", "Zn", "Zn", "Te", "Te", "Te", "Te", "Zn", "Zn", "Zn", "Zn", "Te", "Te", "Te", "Te", "Zn", "Zn", "Zn", "Zn", "Te", "Te", "Te", "Te", "Zn", "Zn", "Zn", "Zn", "Te", "Te", "Te", "Te", "Zn", "Zn", "Zn", "Zn", "Te", "Te", "Te", "Te", "Ir", "Ir", "Ir", "Ir", "Ir", "Ir", "Mo", "Mo", "Mo", "Mo", "Mo", "Mo", "Mo", "Mo", "Mo", "Mo", "Mo", "Mo", "Ir", "Ir", "Ir", "Ir", "Ir", "Ir", "Ir", "Ir", "Ir", "Ir", "Ir", "Ir", "Mo", "Mo", "Mo", "Mo", "Mo", "Mo", "Mo", "Mo", "Mo", "Mo", "Mo", "Mo", "Ir", "Ir", "Ir", "Ir", "Ir", "Ir"], "cartesian_positions_angstrom": [[6.491, 2.19, -17.275], [6.491, 6.507, -17.259], [0.738, 6.514, -17.239], [3.596, 6.514, -17.238], [0.726, 2.186, -17.224], [3.607, 2.186, -17.222], [7.929, 0.03, -16.485], [5.059, 0.03, -16.485], [2.17, 4.348, -16.472], [7.936, 4.344, -16.472], [5.053, 4.345, -16.472], [2.17, 0.032, -16.461], [2.17, 6.523, -14.908], [7.862, 6.52, -14.906], [5.122, 6.522, -14.904], [2.167, 2.182, -14.891], [5.13, 2.176, -14.892], [7.853, 2.176, -14.892], [6.492, 4.363, -14.15], [6.492, 8.648, -14.131], [0.728, 4.362, -14.114], [3.611, 4.361, -14.116], [3.63, 8.669, -14.032], [0.705, 8.666, -14.035], [3.875, 2.313, -12.4], [0.458, 2.312, -12.4], [3.902, 6.404, -12.377], [0.426, 6.405, -12.375], [6.489, 6.475, -12.388], [6.491, 2.106, -12.189], [2.165, 0.079, -11.967], [6.489, 8.555, -10.381], [6.488, 4.418, -10.355], [2.163, 4.483, -9.803], [2.167, 8.352, -9.477], [2.17, 2.167, -8.886], [4.498, 4.451, -8.56], [8.477, 4.452, -8.558], [4.654, 8.577, -8.452], [8.324, 8.581, -8.45], [4.389, 6.481, -6.86], [4.387, 2.192, -6.982], [-0.065, 6.484, -6.862], [-0.062, 2.196, -6.984], [6.486, 2.162, -5.35], [6.486, 6.486, -5.35], [2.162, 2.162, -5.35], [2.162, 6.486, -5.35], [6.486, 4.324, -3.822], [6.486, 8.647, -3.822], [2.162, 4.324, -3.822], [2.162, 8.647, -3.822], [0.0, 0.0, -2.293], [0.0, 4.324, -2.293], [4.324, 0.0, -2.293], [4.324, 4.324, -2.293], [0.0, 2.162, -0.764], [0.0, 6.486, -0.764], [4.324, 2.162, -0.764], [4.324, 6.486, -0.764], [2.162, 6.486, 0.764], [2.162, 2.162, 0.764], [6.486, 6.486, 0.764], [6.486, 2.162, 0.764], [2.162, 8.647, 2.293], [2.162, 4.324, 2.293], [6.486, 8.647, 2.293], [6.486, 4.324, 2.293], [4.324, 4.324, 3.822], [4.324, 0.0, 3.822], [8.647, 4.324, 3.822], [8.647, 0.0, 3.822], [4.324, 6.486, 5.35], [4.324, 2.162, 5.35], [8.647, 6.486, 5.35], [8.647, 2.162, 5.35], [6.499, 2.208, 6.901], [6.5, 6.492, 6.896], [2.188, 2.246, 6.905], [2.192, 6.346, 6.897], [6.185, 0.022, 8.344], [6.085, 4.355, 8.35], [1.777, 4.303, 8.459], [2.266, 8.619, 8.372], [8.509, 8.547, 9.241], [7.193, 4.196, 10.628], [2.57, 4.433, 10.899], [2.672, 0.107, 10.966], [8.602, 1.855, 11.148], [0.09, 6.424, 11.258], [4.643, 2.695, 11.301], [4.778, 7.068, 11.326], [4.361, 4.999, 12.967], [4.369, 0.669, 13.004], [1.49, 5.032, 13.08], [7.263, 5.018, 13.066], [1.484, 0.717, 13.079], [7.266, 0.687, 13.12], [2.946, 7.184, 13.809], [2.94, 2.866, 13.813], [5.826, 2.872, 13.849], [0.065, 2.892, 13.863], [5.839, 7.187, 13.876], [0.045, 7.199, 13.898], [2.944, 5.012, 15.405], [2.947, 0.687, 15.411], [5.801, 5.009, 15.42], [5.782, 0.69, 15.442], [0.024, 0.703, 15.456], [0.04, 5.02, 15.46], [4.362, 2.855, 16.163], [4.361, 7.172, 16.167], [1.497, 2.852, 16.17], [1.502, 7.18, 16.179], [7.251, 2.854, 16.186], [7.25, 7.177, 16.205], [7.252, 0.692, 17.878], [7.251, 5.013, 17.875], [4.367, 0.691, 17.88], [4.369, 5.014, 17.878], [1.495, 0.692, 17.872], [1.495, 5.013, 17.869], [5.808, 7.176, 18.624], [5.811, 2.853, 18.622], [2.934, 7.175, 18.626], [2.934, 2.854, 18.624], [0.062, 7.177, 18.624], [0.058, 2.853, 18.623], [5.818, 0.69, 20.246], [5.818, 5.014, 20.246], [2.924, 0.69, 20.248], [2.924, 5.014, 20.248], [0.05, 0.692, 20.251], [0.05, 5.014, 20.25], [7.257, 7.179, 20.996], [7.254, 2.852, 20.992], [4.371, 7.174, 20.99], [4.371, 2.855, 20.988], [1.485, 7.18, 20.999], [1.488, 2.851, 20.994]]}, "structure_relaxed_in_r2scan": {"lattice_angstrom": [[8.647, 0.0, 0.0], [0.0, 8.647, 0.0], [-2.117, -1.509, 39.934]], "species": ["Ir", "Ir", "Ir", "Ir", "Ir", "Ir", "Mo", "Mo", "Mo", "Mo", "Mo", "Mo", "Mo", "Mo", "Mo", "Mo", "Mo", "Mo", "Ir", "Ir", "Ir", "Ir", "Ir", "Ir", "Te", "Te", "Te", "Te", "Ir", "Zn", "Zn", "Te", "Te", "Te", "Te", "Zn", "Zn", "Zn", "Zn", "Zn", "Te", "Te", "Te", "Te", "Zn", "Zn", "Zn", "Zn", "Te", "Te", "Te", "Te", "Zn", "Zn", "Zn", "Zn", "Te", "Te", "Te", "Te", "Zn", "Zn", "Zn", "Zn", "Te", "Te", "Te", "Te", "Zn", "Zn", "Zn", "Zn", "Te", "Te", "Te", "Te", "Zn", "Zn", "Zn", "Zn", "Te", "Te", "Te", "Te", "Zn", "Zn", "Zn", "Zn", "Te", "Te", "Te", "Te", "Ir", "Ir", "Ir", "Ir", "Ir", "Ir", "Mo", "Mo", "Mo", "Mo", "Mo", "Mo", "Mo", "Mo", "Mo", "Mo", "Mo", "Mo", "Ir", "Ir", "Ir", "Ir", "Ir", "Ir", "Ir", "Ir", "Ir", "Ir", "Ir", "Ir", "Mo", "Mo", "Mo", "Mo", "Mo", "Mo", "Mo", "Mo", "Mo", "Mo", "Mo", "Mo", "Ir", "Ir", "Ir", "Ir", "Ir", "Ir"], "cartesian_positions_angstrom": [[6.488, 2.185, -17.254], [6.488, 6.499, -17.222], [0.729, 6.508, -17.228], [3.6, 6.509, -17.227], [0.719, 2.176, -17.213], [3.61, 2.175, -17.214], [7.929, 0.025, -16.502], [5.049, 0.025, -16.504], [2.165, 4.344, -16.477], [7.95, 4.334, -16.49], [5.026, 4.333, -16.49], [2.163, 0.024, -16.439], [2.162, 6.496, -14.913], [7.908, 6.509, -14.904], [5.071, 6.508, -14.904], [2.165, 2.196, -14.899], [5.114, 2.171, -14.894], [7.862, 2.171, -14.893], [6.488, 4.379, -14.179], [6.488, 8.62, -14.164], [0.704, 4.358, -14.146], [3.626, 4.36, -14.145], [3.658, 8.65, -14.079], [0.671, 8.652, -14.079], [3.874, 2.295, -12.385], [0.453, 2.293, -12.384], [3.908, 6.413, -12.36], [0.424, 6.411, -12.359], [6.489, 6.482, -12.411], [6.487, 2.093, -12.17], [2.164, 0.08, -12.011], [6.489, 8.548, -10.378], [6.488, 4.426, -10.34], [2.164, 4.485, -9.792], [2.164, 8.36, -9.502], [2.165, 2.165, -8.909], [4.512, 4.468, -8.56], [8.464, 4.468, -8.558], [4.662, 8.573, -8.464], [8.313, 8.574, -8.463], [4.389, 6.491, -6.854], [4.398, 2.191, -6.981], [-0.064, 6.49, -6.854], [-0.073, 2.192, -6.981], [6.486, 2.162, -5.35], [6.486, 6.486, -5.35], [2.162, 2.162, -5.35], [2.162, 6.486, -5.35], [6.486, 4.324, -3.822], [6.486, 8.647, -3.822], [2.162, 4.324, -3.822], [2.162, 8.647, -3.822], [0.0, 0.0, -2.293], [0.0, 4.324, -2.293], [4.324, 0.0, -2.293], [4.324, 4.324, -2.293], [0.0, 2.162, -0.764], [0.0, 6.486, -0.764], [4.324, 2.162, -0.764], [4.324, 6.486, -0.764], [2.162, 6.486, 0.764], [2.162, 2.162, 0.764], [6.486, 6.486, 0.764], [6.486, 2.162, 0.764], [2.162, 8.647, 2.293], [2.162, 4.324, 2.293], [6.486, 8.647, 2.293], [6.486, 4.324, 2.293], [4.324, 4.324, 3.822], [4.324, 0.0, 3.822], [8.647, 4.324, 3.822], [8.647, 0.0, 3.822], [4.324, 6.486, 5.35], [4.324, 2.162, 5.35], [8.647, 6.486, 5.35], [8.647, 2.162, 5.35], [6.506, 2.214, 6.908], [6.507, 6.497, 6.898], [2.192, 2.297, 6.919], [2.194, 6.361, 6.906], [6.161, 0.025, 8.328], [6.065, 4.364, 8.343], [1.739, 4.345, 8.486], [2.26, 8.656, 8.377], [8.492, 8.567, 9.218], [7.012, 4.19, 10.721], [2.677, 4.596, 10.886], [2.725, 0.177, 10.965], [8.591, 1.858, 11.158], [0.071, 6.386, 11.251], [4.586, 2.665, 11.275], [4.761, 7.055, 11.312], [4.381, 4.982, 13.015], [4.384, 0.651, 13.048], [1.473, 4.984, 13.098], [7.262, 5.0, 13.133], [1.475, 0.682, 13.097], [7.279, 0.655, 13.142], [2.921, 7.177, 13.843], [2.927, 2.856, 13.84], [5.826, 2.854, 13.855], [0.076, 2.881, 13.866], [5.86, 7.192, 13.886], [0.059, 7.205, 13.894], [2.936, 4.981, 15.412], [2.938, 0.65, 15.42], [5.804, 4.979, 15.436], [5.804, 0.658, 15.462], [0.024, 0.676, 15.504], [0.036, 5.002, 15.508], [4.363, 2.823, 16.169], [4.372, 7.152, 16.173], [1.5, 2.826, 16.177], [1.504, 7.157, 16.183], [7.248, 2.83, 16.185], [7.255, 7.153, 16.215], [7.253, 0.672, 17.906], [7.253, 4.989, 17.902], [4.369, 0.668, 17.887], [4.37, 4.991, 17.888], [1.492, 0.668, 17.9], [1.493, 4.991, 17.894], [5.817, 7.149, 18.64], [5.812, 2.828, 18.637], [2.929, 7.15, 18.64], [2.926, 2.829, 18.638], [0.048, 7.155, 18.633], [0.054, 2.823, 18.626], [5.794, 0.674, 20.266], [5.807, 4.998, 20.271], [2.944, 0.675, 20.267], [2.933, 5.0, 20.269], [0.051, 0.672, 20.267], [0.048, 4.995, 20.261], [7.259, 7.162, 21.005], [7.257, 2.832, 20.999], [4.37, 7.151, 20.998], [4.371, 2.841, 20.989], [1.484, 7.163, 21.004], [1.485, 2.834, 21.002]]}}], "notes_on_the_results": {"notes": ["in cell 1 the two interfaces together are rich in the semiconductor's anions, as the search could choose among a face's endings and add atoms; a real contact with fewer to draw on could have another barrier", "the search could add or remove atoms at the chemical potentials given, as if from a reservoir, and the interface energy includes what that gained; had the two crystals been their only source, with pure elements left over, the same cells would give 1.85 J/m², or less if those elements reacted in turn", "the calculated gap is 0.2 to 0.4 eV narrower than the measured one"]}, "run_times": ["structure search with the learned potential PET-MAD (140 atoms): 1,087 s on 16 vCPUs (AMD EPYC).", "r²SCAN relaxation in our DFT code (140 atoms): 362 s on 16 vCPUs (AMD EPYC).", "r²SCAN single point in our DFT code (140 atoms): 751 s on 60 vCPUs (Intel Xeon)."]}